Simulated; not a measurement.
{"formula": "CuCrZrS4", "space_group": "P2/m", "property": "magnetocrystalline anisotropy and orbital moments", "method": {"name": "r²SCAN with spin–orbit coupling, in the projected form, by second variation", "program": "dft", "known_error": "On insulators with first-row d³ or high-spin d⁵ ions in our tests, it missed the measured anisotropy by up to 0.35 meV per magnetic atom. On eight of those in the DFT code, second variation missed by up to 0.13 meV, which was half of that crystal's measured value, and gave the wrong sign for one with a tiny anisotropy. r²SCAN has no unique form for spins that can tilt. On 60 random magnets with small cells, in the DFT code but with older PAW data and coarser k-meshes, the spin–orbit part in its multicollinear form, which we trust less, differed from the projected form's by a median of 21%, and had the other sign for 6. In the projected form, second variation came within 10% of self-consistent runs for 56 of the 58 of those that had both."}, "notes": ["The anisotropy is for 0 K, and includes the dipolar energy. We haven't tested the orbital moments against measurements.", "An element's sites are numbered as they come in the structure.", "The remaining notes are on the crystal's structure and ground state.", "r²SCAN can choose the wrong magnetic order, or give one to a crystal that really has none."], "caution": "Some of these results are doubtful; see the notes after them.", "structure": {"cell": {"a": 5.878, "b": 3.573, "c": 6.109, "beta": 92.11}, "sites": [["Cu", "1a", 0, 0, 0], ["Cr", "1d", 0.5, 0, 0], ["Zr", "1h", 0.5, 0.5, 0.5], ["S", "2m", 0.2521, 0, 0.3124], ["S", "2n", 0.2595, 0.5, 0.8408]], "relaxed_in": "r²SCAN", "starting_structure": "a calculated one from the Materials Project"}, "values": {"anisotropy_constant_MJ_per_m3": 0.035, "anisotropy_energy_meV_per_magnetic_atom": 0.028, "easy_axis": "b", "hard_axis": "[−0.12 0 1]", "direction_is_clear_of_the_known_error": false, "orbital_moments_μB": {"spins along b": {"Cr": -0.018}, "spins along [1 0 0.14]": {"Cr": -0.016}}}, "ground_state": {"method": "r²SCAN", "program": "dft", "energy_above_hull_meV_per_atom": 75, "magnetic_order": "antiferromagnetic"}, "notes_on_the_results": {"notes": ["In the calculated order, spins are parallel out to 3.57 Å, and opposed in all of the Cr–Cr pairs at 5.88 Å and in all at 6.11 Å. The real crystal's pattern can be another.", "Spin–orbit coupling is added to the collinear state by second variation. In r²SCAN the spin moments within atomic spheres are Cr ±2.73, S2 ±0.03 μB. Without spin–orbit coupling, and on a rough k-mesh, the gap is about 0.2 eV.", "The easiest direction comes out as b. Spins along [1 0 0.14] cost 0.0281 meV per magnetic atom more, and along [−0.12 0 1], the hardest, 0.0415. The barrier between the first two is K = 0.0352 MJ/m³, to within about 0.0007 from the k-points and their smearing. K is less than semilocal functionals usually miss by in an insulator, so which direction is easier isn't settled.", "In meV per magnetic atom, the energy along [1 0 0.14] less that along b is made of −0.0076 from spin–orbit coupling in second variation and +0.0357 from the dipolar fields between the atoms (without a sample's shape). Half the change in each element's spin–orbit energy is Cu +0.0102, Cr −0.0138, Zr +0.0021, S −0.0069. That splits what two elements cause together equally between them, and would add up to the first part if second order were exact.", "Orbital moments are means over a site's atoms, projected on orthogonalised (Löwdin) atomic orbitals, in second variation, and positive where parallel to the atom's spin.", "The dipolar part is summed over the spin density of the run without spin–orbit coupling. It leaves out each atom's field on itself, taking an atom to be all the points that lie nearest to it. With touching spheres as the atoms, it would be +0.0356 meV per magnetic atom, in place of +0.0357.", "In its projected form, r²SCAN sees the spin density only along the direction that is being tested, so a tilt of the spins away from that direction has no exchange field.", "The finest k-mesh has 576 points, with a smearing of 0.05 eV. The directions are compared by their free energies at that smearing. The PAW data and the cutoff, of 528 eV, are the defaults of the DFT code.", "The remaining notes are on the crystal's structure and ground state.", "The crystal lies 75 meV per atom above another structure of this formula, one from the Materials Project in space group Imma.", "Calculated moments can open a gap as narrow as this crystal's in one that is really a metal, as r²SCAN's do in TaSe₂, though a real gap may also be wider."]}, "run_times": {"this_property": ["r²SCAN single point (14 atoms, 72 k-points, spin-polarised): 38 s on 4 vCPUs (Intel Xeon).", "NumPy and SciPy, dipolar sum over the spin density: 11 s on 4 vCPUs (Intel Xeon).", "r²SCAN single point with force-theorem magnetic anisotropy, continued from the converged state (14 atoms, 72 k-points, 576-point k-mesh for the non-self-consistent bands, spin-polarised): 5.5 min on 4 vCPUs (Intel Xeon).", "Together these used 25 vCPU-minutes."]}}